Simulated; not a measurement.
{"formula": "Zn2Ge2AsP3", "space_group": "C2", "property": "electronic permittivity and Born charges", "method": {"name": "HSE06 perturbation theory, with the ions held, on the structure from r²SCAN", "program": "dft", "known_error": "In our tests of HSE06 on 19 crystals without moments, the electronic permittivity was typically 2% from the measured one, and at worst 35% too low."}, "notes": ["The indices and the reflectance, at normal incidence, hold well below the gap and above the vibrations, and the polarisability is by Clausius and Mossotti's relation. A single permittivity is a mean over directions, and the single index and the reflectance follow from the mean electronic permittivity. The principal indices are listed lowest first, and the birefringence is their spread.", "Tensors have x along a and y in the plane of a and b, and a Born tensor is that of the atom at its site's listed position, with a row for each direction of the field. An element's sites are numbered in the structure's order.", "The structure's stability wasn't tested in HSE06.", "The remaining notes are on the crystal's structure and ground state.", "The gap in r²SCAN is typically 20 to 30% too narrow, by our tests."], "caution": "Some of these results are doubtful; see the notes after them.", "values": {"electronic_permittivity": 10.2, "refractive_index": 3.2, "principal_refractive_indices": [3.18, 3.181, 3.223], "birefringence": 0.043, "reflectance_below_the_gap": 0.274, "electronic_polarisability_Å3_per_formula_unit": 29.5, "electronic_permittivity_tensor": [[10.4, 0, 0.1], [0, 10.1, 0], [0.1, 0, 10.1]], "born_charges_e": [{"site": "Zn", "mean": 1.67, "tensor": [[1.58, 0.01, -0.1], [-0.1, 1.74, 0.11], [-0.09, -0.12, 1.68]]}, {"site": "Ge", "mean": 2.05, "tensor": [[2.13, -0.11, 0.11], [0.09, 1.99, -0.29], [0.05, 0.21, 2.05]]}, {"site": "As", "mean": -1.56, "tensor": [[-1.72, 0, 0.24], [0, -1.49, 0], [0.09, 0, -1.48]]}, {"site": "P1", "mean": -1.99, "tensor": [[-2.04, 0, -0.11], [0, -1.86, 0], [0.05, 0, -2.07]]}, {"site": "P2", "mean": -1.95, "tensor": [[-1.83, -0.1, -0.07], [-0.03, -2.06, 0.02], [-0.03, -0.08, -1.95]]}]}, "structure": {"cell": {"a": 12.141, "b": 5.493, "c": 5.511, "beta": 116.75}, "sites": [["Zn", "4c", 0.1291, 0, 0.87], ["Ge", "4c", 0.1264, 0.5134, 0.3812], ["As", "2a", 0, 0.2565, 0], ["P", "2b", 0, 0.7553, 0.5], ["P", "4c", 0.2501, 0.2593, 0.7442]], "relaxed_in": "r²SCAN", "starting_structure": "a calculated one from the Open Quantum Materials Database"}, "ground_state": {"method": "r²SCAN", "program": "dft", "energy_above_hull_meV_per_atom": 4, "magnetic_order": "none"}, "notes_on_the_results": {"notes": ["The field's k-mesh was a little too coarse. So the response is corrected by two thirds of the change that r²SCAN shows from that mesh to a converged one, since HSE06's electronic permittivity changed by about that share in our tests. Uncorrected, its mean is 9.93.", "Where the gap without exact exchange is narrow or closed, as it is here, HSE06's electronic permittivity can be far off."]}, "run_times": {"this_property": ["HSE06 single point (8 atoms, 32 k-points): 35 s on 16 vCPUs (AMD EPYC).", "HSE06 DFPT permittivity and Born charges with their ground state, 2 runs (8 atoms): 4.7 min (32 k-points) and 21 min (5×5×5 k-mesh) on 16 vCPUs (AMD EPYC).", "r²SCAN DFPT permittivity and Born charges with their ground state (8 atoms, 32 k-points): 63 s on 4 vCPUs (AMD EPYC).", "r²SCAN DFPT permittivity and Born charges with their ground state, 2 runs (8 atoms): 1.8 min (5×5×5 k-mesh) and 7.7 min (96 k-points, 1,728-point k-mesh for the field's response in a reduced basis) on 16 vCPUs.", "Together these used 9.6 vCPU-hours."]}}